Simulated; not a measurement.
{"formula": "K2Hg3Ge2S8", "space_group": "C2", "property": "electric field gradients and quadrupole couplings", "method": {"name": "r²SCAN+rVV10", "program": "dft", "known_error": "These runs use's own PAW data, which differ from the ground state's."}, "notes": ["The gradients are for atoms at rest. Vzz is the tensor's principal value of largest size. A coupling is the size of eQVzz/h, for the isotope's tabulated quadrupole moment Q (Stone, IAEA, INDC(NDS)-0833, 2021). A site's number counts its element's sites in the structure's order.", "Spin–orbit coupling is left out, which can move the gradients at and beside Hg. In our tests it moved some heavy elements' by next to nothing, and Bi's in Bi₂Se₃ by over half.", "The remaining notes are on the crystal's structure and ground state.", "The gap in r²SCAN+rVV10 is typically 20 to 30% too narrow, by our tests."], "caution": "Some of these results are doubtful; see the notes after them.", "structure": {"cell": {"a": 9.722, "b": 8.187, "c": 9.668, "beta": 93.86}, "sites": [["K", "4c", 0.2244, 0, 0.737], ["Hg", "2a", 0, 0.324, 0], ["Hg", "2a", 0, 0.8099, 0], ["Hg", "2b", 0, 0.6384, 0.5], ["Ge", "4c", 0.235, 0.4973, 0.7664], ["S", "4c", 0.0411, 0.3506, 0.7548], ["S", "4c", 0.0761, 0.8428, 0.2424], ["S", "4c", 0.2374, 0.6429, 0.5698], ["S", "4c", 0.2503, 0.1453, 0.0466]], "relaxed_in": "r²SCAN+rVV10", "starting_structure": "a measured one from the Crystallography Open Database"}, "values": {"sites": {"K": {"Vzz_1e21_V_per_m2": -0.48, "asymmetry": 0.79, "isotope": "39K", "quadrupole_coupling_size_MHz": 0.703, "highest_NQR_line_MHz": 0.386}, "Hg1": {"Vzz_1e21_V_per_m2": -46.5, "asymmetry": 0.35, "Vzz_axis": "towards a neighbouring S", "isotope": "201Hg", "quadrupole_coupling_size_MHz": 435, "highest_NQR_line_MHz": 222}, "Hg2": {"Vzz_1e21_V_per_m2": -47.2, "asymmetry": 0.45, "Vzz_axis": "towards a neighbouring S", "isotope": "201Hg", "quadrupole_coupling_size_MHz": 442, "highest_NQR_line_MHz": 228}, "Hg3": {"Vzz_1e21_V_per_m2": -67.1, "asymmetry": 0.06, "Vzz_axis": "towards a neighbouring S", "isotope": "201Hg", "quadrupole_coupling_size_MHz": 628, "highest_NQR_line_MHz": 314}, "Ge": {"Vzz_1e21_V_per_m2": -3.71, "asymmetry": 0.88, "isotope": "73Ge", "quadrupole_coupling_size_MHz": 17.6, "highest_NQR_line_MHz": 2.74}, "S1": {"Vzz_1e21_V_per_m2": -15.5, "asymmetry": 0.65, "isotope": "33S", "quadrupole_coupling_size_MHz": 26.0, "highest_NQR_line_MHz": 13.9}, "S2": {"Vzz_1e21_V_per_m2": -15.6, "asymmetry": 0.59, "isotope": "33S", "quadrupole_coupling_size_MHz": 26.1, "highest_NQR_line_MHz": 13.8}, "S3": {"Vzz_1e21_V_per_m2": -16.3, "asymmetry": 0.54, "isotope": "33S", "quadrupole_coupling_size_MHz": 27.4, "highest_NQR_line_MHz": 14.4}, "S4": {"Vzz_1e21_V_per_m2": 13.9, "asymmetry": 0.46, "isotope": "33S", "quadrupole_coupling_size_MHz": 23.3, "highest_NQR_line_MHz": 12.1}}}, "ground_state": {"method": "r²SCAN+rVV10", "program": "dft", "energy_above_hull_meV_per_atom": 0, "magnetic_order": "none"}, "notes_on_the_results": {"notes": ["We haven't compared a gradient at Hg1, Hg2 and Hg3 with measurement, so the known error doesn't cover it.", "Where the asymmetry is near 1, Vzz's sign and axis say little."]}, "run_times": {"this_property": ["r²SCAN+rVV10 single point with electric field gradients (15 atoms, 100 k-points): 72 s on 4 vCPUs (Intel Xeon)."]}}